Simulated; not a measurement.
{"formula": "Mg5Pd2", "space_group": "P6_3/mmc", "property": "optical response and colour of a metal", "method": {"name": "r²SCAN", "program": "dft", "known_error": "In our tests on 21 metals, its reflectance near 633 nm missed the measured one by 4 percentage points in the median, but by 19 to 28 in copper, TiN and AuAl₂, and in an earlier test by 38 in VN."}, "notes": ["The spectrum is that of independent particles, without local fields or spin–orbit coupling. The free electrons' damping isn't calculated, but taken as 0.1 eV. The transitions between bands are smeared by 0.1 eV, and their lifetimes, which would smooth peaks and dips, are left out.", "A reflectance is a flat surface's at normal incidence, and the colour is that of its mirror reflection in daylight. They and ε are means over polarisations. The film is free-standing and has that mean ε, and the sunlight is AM1.5G. The sphere is far smaller than the wavelength, and a value for a range is a mean over photon energy.", "The lowest plasmon is taken as the first energy at which ε₁ rises through zero with an ε₂ under 2, or under 5 if that zero is sharp. The strongest peak of energy loss can lie far higher. Over 8 eV ε₁ often grazes zero, so the plasmon can be many eV wide, and another zero could have counted. Its energy hasn't been tested against measurement."], "caution": "The crystal's structure or ground state is in some doubt; see the notes after the results.", "structure": {"cell": {"a": 8.667, "c": 8.125}, "sites": [["Mg", "2a", 0, 0, 0], ["Mg", "6h", 0.5403, 0.0806, 0.25], ["Mg", "12k", 0.1931, 0.3862, 0.0627], ["Pd", "2c", "1/3", "2/3", 0.25], ["Pd", "6h", 0.8772, 0.7544, 0.25]], "relaxed_in": "r²SCAN", "starting_structure": "a measured one from the Crystallography Open Database"}, "values": {"unscreened_plasma_energy_of_free_electrons_eV": 4.96, "least_unscreened_plasma_energy_over_polarisations_eV": 4.4, "polarisation_of_plasmon_and_onset": "along c", "lowest_plasmon_eV": 9.58, "interband_onset_eV": null, "reflectance_percent": {"450 nm": 69, "550 nm": 76, "633 nm": 76, "650 nm": 76}, "permittivity_at_633_nm": {"ε1": -16, "ε2": 13}, "interband_ε2": {"0.5 eV": 115, "0.75 eV": 58, "1 eV": 35, "1.25 eV": 22, "1.5 eV": 18, "2 eV": 12, "3 eV": 6.1, "5 eV": 2.7}, "plasmonic_quality_−ε1/ε2_at_633_nm": 1.2, "colour_CIELAB": {"L*": 89, "a*": -2, "b*": 4, "C*": 5}, "sunlight_absorbed_by_an_opaque_piece_percent": 22, "daylight_through_a_10_nm_film_percent": 31, "width_of_hyperbolic_range_eV": 0.0, "absorption_of_a_small_sphere_in_water_um2_per_um3": {"400 to 700 nm": 20, "700 to 1350 nm": 3.0}, "mean_interband_ε2_from_800_to_2500_nm": 43}, "ground_state": {"method": "r²SCAN", "program": "dft", "energy_above_hull_meV_per_atom": 0, "magnetic_order": "none"}, "notes_on_the_results": {"notes": ["The DFT code found the electrons' ground state again for the spectrum, with its own PAW datasets, at the structure that an earlier build had relaxed. The spectrum's ε₁ includes, at each photon energy, the part from the empty bands above those that are summed, and from the atoms' cores where their datasets allow that.", "The free electrons' plasma energy is 4.96 eV (4.4 across c and 5.9 along c). The plasmon is given for light polarised along c, where the crystal conducts best. With the transitions between bands, the lowest plasmon lies at 9.58 eV, where that polarisation's ε₁ rises through zero and ε₂, with the free electrons' part, is 1.2.", "For light polarised along c, the ε₂ of the transitions between bands is already over 1 at 0.3 eV, the lowest energy that is looked at, so no onset is given. A clear window, in which it stays under 1 just above the plasmon, is looked for only where the plasmon lies under 5 eV.", "At 633 nm, by axis, ε is −14 + 16i across c and −18 + 7.2i along c. Depending on the polarisation, it reflects 71% across c and 85% along c, a contrast of 14 points.", "The absorption of a small sphere of it in water has no strong, clear peak between 0.5 and 5 eV, but rises to 178 μm² per μm³ by 5 eV. The sphere's plasmon needs ε₁ near −3.5 and a small ε₂.", "The remaining notes are on the crystal's structure and ground state.", "Learned potentials relaxed some other structures of this formula and put them higher, and DFT didn't calculate them, so one may still be lower."]}, "run_times": {"this_property": ["r²SCAN single point with independent-particle optics (28 atoms, 150 k-points, 195 empty bands, k·p interpolation between the k-points): 2.0 min on 16 vCPUs (Intel Xeon)."]}}